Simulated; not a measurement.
{"material": "CdSe₀.₈₇₅Te₀.₁₂₅/AlAs₀.₀₆₂₅Sb₀.₉₃₇₅ on InAs(110)", "family": "junctions between semiconductors of different families", "design": {"substrate": "InAs", "face": "110", "first": "CdSe0.875Te0.125", "second": "AlAs0.0625Sb0.9375"}, "junction": "CdSe₀.₈₇₅Te₀.₁₂₅/AlAs₀.₀₆₂₅Sb₀.₉₃₇₅ on InAs(110)", "substrate": "InAs", "face": "110", "method": "VASP. Each layer is strained to the substrate's lattice and relaxed in r²SCAN+rVV10. Its band edges are HSE06's, plus the shift that spin–orbit coupling gives the valence edge in r²SCAN. A superlattice of the two, relaxed in r²SCAN, lines them up. An alloy's conduction edge is the centre of its lowest unfolded valley. Its valence edge comes from the centre of its cell's three top levels, split again by the standard three-band formula, with its parents' calculated splitting under this strain and the cell's own strength of spin–orbit coupling.", "check_against_measurements": {"summary": "Against 14 measured junctions between families, the barrier for holes missed by 0.38 eV on average and by up to 0.75. Ten have germanium or its tin alloy as one side, six of them from one laboratory, and all ten steps came out too large in size. Only two join a III–V to a II–VI, and both came out about 0.2 eV too small. The other two, with silicon and copper chloride, came out 0.6 eV too small, and silicon-rich layers were left out of these rules after that was seen. Ten were measured on (001), where the offset depends on the interface's make-up, and all were calculated on (110). Barriers for electrons missed by 0.34 on average, their changes were no better than predicting none, and the gaps weren't scored.", "properties": {"barrier for holes": {"bar": "missed, with values 0.38 eV off on average against a bar of 0.34, though its error in a change is 0.17 where predicting no change has 0.49", "least_change_taken_as_resolved": "0.65 eV"}}, "failed": {"barrier for electrons": "an error in a change of 0.34 eV, against a bar of 0.17 and 0.33 for predicting no change"}}, "limits": "The atoms are at rest and the interfaces abrupt. Each layer is taken as coherent and uniform, whether or not it could be grown so. This method's gaps are mostly too small, by up to about 0.3 eV in cubic III–V compounds, 0.5 in cubic II–VI ones and 0.9 in ZnO, so it can close a narrow gap that is really open. Real interfaces between families mix and dope each other, which is left out. Against the centre of the top levels in cells of 256 atoms, in r²SCAN without spin–orbit coupling, an alloy's valence edge was mostly within 0.04 eV, but up to 0.12 too low in alloys of very unlike anions, whose highest, partly localised level lay up to 0.18 above it. The small cell also mixes the valleys, so the conduction edge can lie 0.3 eV above the cell's lowest level, and is then uncertain by about 0.1.", "definition": "A barrier is the step in energy that a carrier meets in passing from the first layer into the second, as the mean of the superlattice's two interfaces. For electrons it is the second layer's conduction edge less the first's, and for holes the first layer's valence edge less the second's.", "barriers_eV": {"HSE06": {"electrons": 1.165, "holes": -0.92}, "HSE06 with spin–orbit coupling": {"electrons": 1.165, "holes": -0.97}}, "alignment_as_calculated": "of type II, with electrons in the first layer and holes in the second, whose edges lie 0.26 eV apart (within the method's error of touching)", "first_layer": {"material": "CdSe0.875Te0.125", "cell": "one special quasirandom structure of 32 atoms", "unstrained_a_by_Vegards_law_A": 6.167, "mean_strain_in_plane_percent": -1.31, "strain_along_growth_axis_percent": 1.38, "mean_tensile_stress_in_plane_GPa": -1.0, "mean_bond_lengths_A": {"Cd–Se": 2.644, "Cd–Te": 2.78}, "band_gap_eV": {"HSE06": 1.371, "HSE06 with spin–orbit coupling": 1.232}, "HSE06_valleys_above_conduction_edge_eV": {"Γ": [0.0], "L": [1.84, 1.84, 1.65, 1.65], "X": [2.36, 2.36, 2.25], "Δ": [2.46, 2.46, 2.34]}, "splitting_of_top_two_valence_bands_from_its_parents_under_this_strain_eV": 0.073, "small_cells_own_highest_level_above_the_valence_edge_eV": 0.008, "structure_before_relaxing": {"cell_A": [[8.607, 0.0, 0.0], [0.0, 12.172, 0.0], [0.0, 0.0, 8.791]], "symbols": ["Cd", "Se", "Cd", "Se", "Cd", "Se", "Cd", "Se", "Cd", "Se", "Cd", "Se", "Cd", "Se", "Cd", "Se", "Cd", "Se", "Cd", "Se", "Cd", "Te", "Cd", "Se", "Cd", "Se", "Cd", "Se", "Cd", "Se", "Cd", "Te"], "positions_A": [[0.0, 0.0, 1.099], [0.0, 1.522, 3.297], [2.152, 3.043, 3.297], [2.152, 4.564, 1.099], [0.0, 0.0, 5.494], [0.0, 1.522, 7.692], [2.152, 3.043, 7.692], [2.152, 4.564, 5.494], [0.0, 6.086, 1.099], [0.0, 7.608, 3.297], [2.152, 9.129, 3.297], [2.152, 10.65, 1.099], [0.0, 6.086, 5.494], [0.0, 7.608, 7.692], [2.152, 9.129, 7.692], [2.152, 10.65, 5.494], [4.303, 0.0, 1.099], [4.303, 1.522, 3.297], [6.455, 3.043, 3.297], [6.455, 4.564, 1.099], [4.303, 0.0, 5.494], [4.303, 1.522, 7.692], [6.455, 3.043, 7.692], [6.455, 4.564, 5.494], [4.303, 6.086, 1.099], [4.303, 7.608, 3.297], [6.455, 9.129, 3.297], [6.455, 10.65, 1.099], [4.303, 6.086, 5.494], [4.303, 7.608, 7.692], [6.455, 9.129, 7.692], [6.455, 10.65, 5.494]]}, "structure_after_relaxing": {"cell_A": [[8.607, 0.0, 0.0], [0.0, 12.172, 0.0], [0.0, 0.0, 8.842]], "symbols": ["Cd", "Se", "Cd", "Se", "Cd", "Se", "Cd", "Se", "Cd", "Se", "Cd", "Se", "Cd", "Se", "Cd", "Se", "Cd", "Se", "Cd", "Se", "Cd", "Te", "Cd", "Se", "Cd", "Se", "Cd", "Se", "Cd", "Se", "Cd", "Te"], "positions_A": [[0.008, 0.017, 1.111], [0.014, 1.533, 3.295], [2.146, 3.088, 3.309], [2.139, 4.575, 1.128], [0.09, 0.107, 5.525], [0.014, 1.526, 7.759], [2.06, 3.179, 7.741], [2.138, 4.583, 5.503], [0.007, 6.105, 1.112], [0.025, 7.558, 3.303], [2.145, 9.12, 3.313], [2.129, 10.601, 1.119], [-0.002, 6.129, 5.52], [0.023, 7.564, 7.75], [2.154, 9.142, 7.742], [2.124, 10.593, 5.515], [4.299, -0.072, 1.198], [4.292, 1.548, 3.289], [6.463, 3.065, 3.317], [6.469, 4.573, 1.127], [4.208, 0.019, 5.428], [4.291, 1.531, 7.758], [6.547, 3.153, 7.733], [6.469, 4.579, 5.504], [4.297, 6.078, 1.103], [4.279, 7.553, 3.302], [6.461, 9.029, 3.221], [6.48, 10.614, 1.119], [4.306, 6.103, 5.528], [4.279, 7.558, 7.75], [6.451, 9.055, 7.83], [6.477, 10.601, 5.513]]}}, "second_layer": {"material": "AlAs0.0625Sb0.9375", "cell": "one special quasirandom structure of 32 atoms", "unstrained_a_by_Vegards_law_A": 6.133, "mean_strain_in_plane_percent": -0.77, "strain_along_growth_axis_percent": 0.53, "mean_tensile_stress_in_plane_GPa": -0.9, "mean_bond_lengths_A": {"Al–As": 2.507, "Al–Sb": 2.657}, "band_gap_eV": {"HSE06": 1.615, "HSE06 with spin–orbit coupling": 1.426}, "HSE06_valleys_above_conduction_edge_eV": {"X": [0.07, 0.07, 0.0], "Δ": [0.08, 0.08, 0.01], "L": [0.34, 0.34, 0.22, 0.22], "Γ": [0.62]}, "splitting_of_top_two_valence_bands_from_its_parents_under_this_strain_eV": 0.065, "small_cells_own_highest_level_above_the_valence_edge_eV": -0.001, "structure_before_relaxing": {"cell_A": [[8.607, 0.0, 0.0], [0.0, 12.172, 0.0], [0.0, 0.0, 8.714]], "symbols": ["Al", "As", "Al", "Sb", "Al", "Sb", "Al", "Sb", "Al", "Sb", "Al", "Sb", "Al", "Sb", "Al", "Sb", "Al", "Sb", "Al", "Sb", "Al", "Sb", "Al", "Sb", "Al", "Sb", "Al", "Sb", "Al", "Sb", "Al", "Sb"], "positions_A": [[0.0, 0.0, 1.089], [0.0, 1.522, 3.268], [2.152, 3.043, 3.268], [2.152, 4.564, 1.089], [0.0, 0.0, 5.446], [0.0, 1.522, 7.624], [2.152, 3.043, 7.624], [2.152, 4.564, 5.446], [0.0, 6.086, 1.089], [0.0, 7.608, 3.268], [2.152, 9.129, 3.268], [2.152, 10.65, 1.089], [0.0, 6.086, 5.446], [0.0, 7.608, 7.624], [2.152, 9.129, 7.624], [2.152, 10.65, 5.446], [4.303, 0.0, 1.089], [4.303, 1.522, 3.268], [6.455, 3.043, 3.268], [6.455, 4.564, 1.089], [4.303, 0.0, 5.446], [4.303, 1.522, 7.624], [6.455, 3.043, 7.624], [6.455, 4.564, 5.446], [4.303, 6.086, 1.089], [4.303, 7.608, 3.268], [6.455, 9.129, 3.268], [6.455, 10.65, 1.089], [4.303, 6.086, 5.446], [4.303, 7.608, 7.624], [6.455, 9.129, 7.624], [6.455, 10.65, 5.446]]}, "structure_after_relaxing": {"cell_A": [[8.607, 0.0, 0.0], [0.0, 12.172, 0.0], [0.0, 0.0, 8.719]], "symbols": ["Al", "As", "Al", "Sb", "Al", "Sb", "Al", "Sb", "Al", "Sb", "Al", "Sb", "Al", "Sb", "Al", "Sb", "Al", "Sb", "Al", "Sb", "Al", "Sb", "Al", "Sb", "Al", "Sb", "Al", "Sb", "Al", "Sb", "Al", "Sb"], "positions_A": [[-0.0, 0.095, 1.198], [-0.0, 1.517, 3.27], [2.045, 2.959, 3.27], [2.135, 4.527, 1.112], [-0.0, 0.095, 5.342], [0.0, 1.503, 7.629], [2.144, 3.048, 7.629], [2.135, 4.527, 5.427], [0.0, 6.089, 1.09], [0.0, 7.601, 3.27], [2.152, 9.139, 3.27], [2.129, 10.676, 1.107], [0.0, 6.089, 5.45], [-0.0, 7.603, 7.629], [2.136, 9.164, 7.629], [2.129, 10.676, 5.432], [4.303, 0.008, 1.096], [4.303, 1.526, 3.27], [6.562, 2.959, 3.27], [6.472, 4.527, 1.112], [4.303, 0.008, 5.443], [4.303, 1.516, 7.629], [6.463, 3.048, 7.629], [6.472, 4.527, 5.427], [4.303, 6.064, 1.105], [4.303, 7.599, 3.27], [6.455, 9.139, 3.27], [6.478, 10.676, 1.107], [4.303, 6.064, 5.434], [4.303, 7.602, 7.629], [6.471, 9.164, 7.629], [6.478, 10.676, 5.432]]}}, "superlattice_before_relaxing": {"cell_A": [[8.607, 0.0, 0.0], [0.0, 12.172, 0.0], [0.0, 0.0, 35.122]], "symbols": ["Cd", "Se", "Cd", "Se", "Cd", "Se", "Cd", "Se", "Cd", "Se", "Cd", "Se", "Cd", "Se", "Cd", "Se", "Cd", "Se", "Cd", "Se", "Cd", "Te", "Cd", "Se", "Cd", "Se", "Cd", "Se", "Cd", "Se", "Cd", "Te", "Cd", "Se", "Cd", "Se", "Cd", "Se", "Cd", "Se", "Cd", "Se", "Cd", "Se", "Cd", "Se", "Cd", "Se", "Cd", "Se", "Cd", "Se", "Cd", "Te", "Cd", "Se", "Cd", "Se", "Cd", "Se", "Cd", "Se", "Cd", "Te", "Al", "As", "Al", "Sb", "Al", "Sb", "Al", "Sb", "Al", "Sb", "Al", "Sb", "Al", "Sb", "Al", "Sb", "Al", "Sb", "Al", "Sb", "Al", "Sb", "Al", "Sb", "Al", "Sb", "Al", "Sb", "Al", "Sb", "Al", "Sb", "Al", "As", "Al", "Sb", "Al", "Sb", "Al", "Sb", "Al", "Sb", "Al", "Sb", "Al", "Sb", "Al", "Sb", "Al", "Sb", "Al", "Sb", "Al", "Sb", "Al", "Sb", "Al", "Sb", "Al", "Sb", "Al", "Sb", "Al", "Sb"], "positions_A": [[0.008, 0.017, 1.111], [0.014, 1.533, 3.295], [2.146, 3.088, 3.309], [2.139, 4.575, 1.128], [0.09, 0.107, 5.525], [0.014, 1.526, 7.759], [2.06, 3.179, 7.741], [2.138, 4.583, 5.503], [0.007, 6.105, 1.112], [0.025, 7.558, 3.303], [2.145, 9.12, 3.313], [2.129, 10.601, 1.119], [8.605, 6.129, 5.52], [0.023, 7.564, 7.75], [2.154, 9.142, 7.742], [2.124, 10.593, 5.515], [4.299, 12.1, 1.198], [4.292, 1.548, 3.289], [6.463, 3.065, 3.317], [6.469, 4.573, 1.127], [4.208, 0.019, 5.428], [4.291, 1.531, 7.758], [6.547, 3.153, 7.733], [6.469, 4.579, 5.504], [4.297, 6.078, 1.103], [4.279, 7.553, 3.302], [6.461, 9.029, 3.221], [6.48, 10.614, 1.119], [4.306, 6.103, 5.528], [4.279, 7.558, 7.75], [6.451, 9.055, 7.83], [6.477, 10.601, 5.513], [0.008, 0.017, 9.952], [0.014, 1.533, 12.136], [2.146, 3.088, 12.151], [2.139, 4.575, 9.97], [0.09, 0.107, 14.366], [0.014, 1.526, 16.601], [2.06, 3.179, 16.583], [2.138, 4.583, 14.345], [0.007, 6.105, 9.954], [0.025, 7.558, 12.145], [2.145, 9.12, 12.155], [2.129, 10.601, 9.961], [8.605, 6.129, 14.361], [0.023, 7.564, 16.592], [2.154, 9.142, 16.583], [2.124, 10.593, 14.356], [4.299, 12.1, 10.04], [4.292, 1.548, 12.131], [6.463, 3.065, 12.159], [6.469, 4.573, 9.969], [4.208, 0.019, 14.269], [4.291, 1.531, 16.599], [6.547, 3.153, 16.575], [6.469, 4.579, 14.345], [4.297, 6.078, 9.945], [4.279, 7.553, 12.144], [6.461, 9.029, 12.063], [6.48, 10.614, 9.96], [4.306, 6.103, 14.37], [4.279, 7.558, 16.592], [6.451, 9.055, 16.672], [6.477, 10.601, 14.354], [8.607, 0.095, 18.881], [8.607, 1.517, 20.953], [2.045, 2.959, 20.953], [2.135, 4.527, 18.795], [8.607, 0.095, 23.025], [8.607, 1.503, 25.313], [2.144, 3.048, 25.313], [2.135, 4.527, 23.111], [8.607, 6.089, 18.773], [8.607, 7.601, 20.953], [2.152, 9.139, 20.953], [2.129, 10.676, 18.79], [8.607, 6.089, 23.133], [8.607, 7.603, 25.313], [2.136, 9.164, 25.313], [2.129, 10.676, 23.115], [4.303, 0.008, 18.779], [4.303, 1.526, 20.953], [6.562, 2.959, 20.953], [6.472, 4.527, 18.795], [4.303, 0.008, 23.127], [4.303, 1.516, 25.313], [6.463, 3.048, 25.313], [6.472, 4.527, 23.111], [4.303, 6.064, 18.788], [4.303, 7.599, 20.953], [6.455, 9.139, 20.953], [6.478, 10.676, 18.79], [4.303, 6.064, 23.118], [4.303, 7.602, 25.313], [6.471, 9.164, 25.313], [6.478, 10.676, 23.115], [8.607, 0.095, 27.6], [8.607, 1.517, 29.672], [2.045, 2.959, 29.672], [2.135, 4.527, 27.514], [8.607, 0.095, 31.744], [8.607, 1.503, 34.032], [2.144, 3.048, 34.032], [2.135, 4.527, 31.83], [8.607, 6.089, 27.492], [8.607, 7.601, 29.672], [2.152, 9.139, 29.672], [2.129, 10.676, 27.51], [8.607, 6.089, 31.852], [8.607, 7.603, 34.032], [2.136, 9.164, 34.032], [2.129, 10.676, 31.835], [4.303, 0.008, 27.499], [4.303, 1.526, 29.672], [6.562, 2.959, 29.672], [6.472, 4.527, 27.514], [4.303, 0.008, 31.846], [4.303, 1.516, 34.032], [6.463, 3.048, 34.032], [6.472, 4.527, 31.83], [4.303, 6.064, 27.507], [4.303, 7.599, 29.672], [6.455, 9.139, 29.672], [6.478, 10.676, 27.51], [4.303, 6.064, 31.837], [4.303, 7.602, 34.032], [6.471, 9.164, 34.032], [6.478, 10.676, 31.835]]}, "superlattice_after_relaxing": {"cell_A": [[8.607, 0.0, 0.0], [0.0, 12.172, 0.0], [0.0, 0.0, 35.122]], "symbols": ["Cd", "Se", "Cd", "Se", "Cd", "Se", "Cd", "Se", "Cd", "Se", "Cd", "Se", "Cd", "Se", "Cd", "Se", "Cd", "Se", "Cd", "Se", "Cd", "Te", "Cd", "Se", "Cd", "Se", "Cd", "Se", "Cd", "Se", "Cd", "Te", "Cd", "Se", "Cd", "Se", "Cd", "Se", "Cd", "Se", "Cd", "Se", "Cd", "Se", "Cd", "Se", "Cd", "Se", "Cd", "Se", "Cd", "Se", "Cd", "Te", "Cd", "Se", "Cd", "Se", "Cd", "Se", "Cd", "Se", "Cd", "Te", "Al", "As", "Al", "Sb", "Al", "Sb", "Al", "Sb", "Al", "Sb", "Al", "Sb", "Al", "Sb", "Al", "Sb", "Al", "Sb", "Al", "Sb", "Al", "Sb", "Al", "Sb", "Al", "Sb", "Al", "Sb", "Al", "Sb", "Al", "Sb", "Al", "As", "Al", "Sb", "Al", "Sb", "Al", "Sb", "Al", "Sb", "Al", "Sb", "Al", "Sb", "Al", "Sb", "Al", "Sb", "Al", "Sb", "Al", "Sb", "Al", "Sb", "Al", "Sb", "Al", "Sb", "Al", "Sb", "Al", "Sb"], "positions_A": [[0.008, -0.058, 0.991], [0.021, 1.324, 3.292], [2.147, 2.887, 3.265], [2.161, 4.408, 1.054], [0.082, -0.091, 5.533], [0.015, 1.323, 7.771], [2.07, 2.976, 7.698], [2.135, 4.388, 5.46], [0.003, 5.997, 0.977], [0.026, 7.333, 3.271], [2.148, 8.899, 3.256], [2.156, 10.484, 1.082], [8.603, 5.948, 5.519], [0.023, 7.373, 7.751], [2.157, 8.955, 7.703], [2.118, 10.385, 5.46], [4.299, 12.116, 0.996], [4.287, 1.343, 3.266], [6.464, 2.842, 3.293], [6.448, 4.401, 1.087], [4.214, -0.197, 5.4], [4.293, 1.315, 7.733], [6.541, 2.952, 7.698], [6.474, 4.38, 5.467], [4.302, 6.038, 0.97], [4.278, 7.332, 3.298], [6.458, 8.803, 3.118], [6.453, 10.492, 1.041], [4.308, 5.906, 5.54], [4.281, 7.361, 7.76], [6.451, 8.876, 7.776], [6.483, 10.38, 5.426], [0.01, -0.167, 9.986], [0.014, 1.313, 12.204], [2.14, 2.884, 12.129], [2.138, 4.365, 9.941], [0.074, -0.127, 14.454], [0.012, 1.384, 16.694], [2.058, 3.115, 16.645], [2.138, 4.391, 14.319], [0.009, 5.907, 9.958], [0.024, 7.355, 12.158], [2.143, 8.922, 12.123], [2.13, 10.406, 9.935], [8.603, 5.929, 14.39], [0.02, 7.434, 16.631], [2.149, 9.101, 16.688], [2.12, 10.376, 14.338], [4.3, 11.913, 10.04], [4.292, 1.341, 12.148], [6.469, 2.861, 12.13], [6.47, 4.367, 9.941], [4.212, -0.213, 14.282], [4.29, 1.411, 16.564], [6.548, 3.087, 16.624], [6.468, 4.387, 14.309], [4.296, 5.881, 9.966], [4.28, 7.352, 12.173], [6.461, 8.833, 12.03], [6.481, 10.418, 9.928], [4.306, 5.908, 14.419], [4.281, 7.416, 16.664], [6.454, 9.01, 16.815], [6.472, 10.361, 14.355], [8.612, 0.251, 18.874], [8.605, 1.698, 20.935], [2.039, 3.143, 20.994], [2.116, 4.71, 18.861], [8.606, 0.276, 23.016], [8.608, 1.69, 25.304], [2.144, 3.235, 25.352], [2.138, 4.708, 23.148], [8.611, 6.256, 18.758], [8.603, 7.79, 20.934], [2.147, 9.321, 21.004], [2.111, 10.825, 18.838], [8.607, 6.265, 23.113], [8.607, 7.784, 25.298], [2.137, 9.347, 25.349], [2.133, 10.863, 23.156], [4.301, 0.093, 18.847], [4.305, 1.717, 20.943], [6.568, 3.152, 20.978], [6.489, 4.711, 18.831], [4.303, 0.201, 23.127], [4.303, 1.704, 25.317], [6.463, 3.234, 25.348], [6.469, 4.707, 23.142], [4.298, 6.185, 18.773], [4.306, 7.787, 20.909], [6.458, 9.329, 21.029], [6.497, 10.834, 18.872], [4.304, 6.249, 23.087], [4.303, 7.784, 25.292], [6.47, 9.344, 25.358], [6.474, 10.866, 23.177], [8.607, 0.279, 27.587], [8.607, 1.71, 29.645], [2.046, 3.148, 29.714], [2.134, 4.716, 27.551], [8.608, 0.294, 31.699], [8.605, 1.674, 33.97], [2.148, 3.182, 34.082], [2.132, 4.707, 31.892], [8.607, 6.277, 27.482], [8.608, 7.787, 29.661], [2.152, 9.325, 29.726], [2.13, 10.855, 27.55], [8.608, 6.278, 31.836], [8.606, 7.774, 34.009], [2.143, 9.297, 34.074], [2.126, 10.868, 31.899], [4.303, 0.189, 27.495], [4.303, 1.714, 29.659], [6.561, 3.149, 29.718], [6.473, 4.715, 27.551], [4.304, 0.198, 31.824], [4.307, 1.685, 34.004], [6.46, 3.192, 34.1], [6.476, 4.708, 31.9], [4.303, 6.25, 27.488], [4.303, 7.783, 29.651], [6.455, 9.322, 29.718], [6.477, 10.857, 27.551], [4.303, 6.239, 31.802], [4.306, 7.781, 33.964], [6.466, 9.302, 34.045], [6.482, 10.871, 31.88]]}, "run_times": ["r²SCAN+rVV10 relaxation of a strained layer in VASP, 2 runs (32 atoms): 1,185 to 1,919 s each on 16 vCPUs (AMD EPYC, Intel Xeon).", "r²SCAN and HSE06 levels of a strained layer in VASP, 2 runs (32 atoms): 619 to 2,879 s each on 16 vCPUs (AMD EPYC, Intel Xeon).", "r²SCAN levels of a strained layer, without and with spin–orbit coupling, in VASP, 2 runs (32 atoms): 618 to 1,271 s each on 16 vCPUs (AMD EPYC).", "r²SCAN relaxation of the superlattice in VASP (128 atoms): 3,625 s on 60 vCPUs (AMD EPYC)."]}